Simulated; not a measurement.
{"formula": "GaAl3As4", "space_group": "P-43m", "property": "vacancy", "of": {"defect": "As vacancy", "charge": 0}, "method": {"name": "r²SCAN supercell, relaxed in a fixed cell", "program": "dft", "known_error": "In 25 pure metals the vacancy's energy was 0.3 eV from the measured one on average and up to 1.1 eV off, and five vacancies other than O's in compounds with a gap were 0.2 to 1.1 eV too low; no alloy or metallic compound was checked, and of magnetic compounds only two oxides, whose O vacancies were 0.3 and 0.9 eV too high."}, "notes": ["It is in a supercell of 64 atoms that repeats every 11.4 Å.", "In the compound the chemical potential of As is at most its element's, and wherever it is lower, the vacancy costs less by as much.", "Only the neutral defect was calculated, though in a crystal with a gap a charged one may cost less.", "The remaining notes are on the crystal's structure and ground state.", "The gap in r²SCAN is typically 20 to 30% too narrow, by our tests."], "values": {"formation_energy_with_its_atom_put_in_its_element_eV": 4.4, "the_same_with_no_atom_moved_eV": 4.68, "element_as": "black As (space group Cmce, not its usual form)", "change_of_net_moment_muB": 1.0}, "structure": {"cell": {"a": 5.677}, "sites": [["Ga", "1a", 0, 0, 0], ["Al", "3c", 0, 0.5, 0.5], ["As", "4e", 0.2504, 0.2504, 0.2504]], "relaxed_in": "r²SCAN", "starting_structure": "an ordered model of a disordered alloy, made by putting other elements into a structure from the Materials Project or the Crystallography Open Database and relaxing it with the learned potential PET-OMat"}, "ground_state": {"method": "r²SCAN", "program": "dft", "energy_above_hull_meV_per_atom": 3, "magnetic_order": "none"}, "notes_on_the_results": {"notes": ["Relaxing moves the nearest atoms: 3 Al by 0.22 Å inwards on average; 1 Ga by 0.24 Å inwards.", "The crystal's gap in r²SCAN is 1.52 eV, and the vacancy leaves 1.0 electrons in it, about 0.9 eV above the valence band (from 0.8 to 1.2 eV in this cell).", "A learned potential (PET-OMat) gave DFT its first guess, and found no other low minimum by pushing the atoms around this vacancy."]}, "run_times": {"this_property": ["The learned potential PET-OMat, relaxations of a supercell with a vacancy (63 atoms, 1 defect position): 33 s on 16 vCPUs (AMD EPYC).", "r²SCAN relaxation in a fixed cell, 3 runs (4 k-points): from 16 s (63 atoms, 4 steps) to 21 s (63 atoms, spin-polarised, 3 steps) on 16 vCPUs (AMD EPYC), summing to 53 s.", "r²SCAN single point, 4 runs (63 atoms, spin-polarised): from 17 s (4 k-points) to 60 s (3×3×3 k-mesh) on 16 vCPUs (AMD EPYC), summing to 1.9 min.", "r²SCAN single point, 2 runs (8 atoms): 4 s (32 k-points) and 8 s (6×6×6 k-mesh) on 4 vCPUs (AMD EPYC).", "Together these used 55 vCPU-minutes.", "Its runs, timed or not, include those on the perfect crystal, but not any shared ones behind its element's energy."]}}